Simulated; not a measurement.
{"formula": "Ta6Fe7", "space_group": "R-3m", "property": "altermagnetism and spin splitting", "method": {"name": "r²SCAN", "program": "dft", "known_error": "Its classing of a given order agreed with a second analysis for all 137 antiferromagnets in our tests, so it is as sure as the calculated order and structure."}, "notes": ["In the calculated order, spins are parallel out to 4.90 Å, and opposed in all of the Fe2–Fe2 pairs at 4.95 Å and in none of the Fe1–Fe2 pairs at 5.47 Å. An element's sites are numbered as they come in the structure. The real crystal's pattern can be another.", "The values leave out spin–orbit coupling.", "The remaining notes are on the crystal's structure and ground state.", "r²SCAN can give a metal moments that are too large, or that the real one lacks, and can choose the wrong order."], "structure": {"cell": {"a": 4.891, "c": 26.875}, "sites": [["Ta", "6c", 0, 0, 0.1678], ["Ta", "6c", 0, 0, 0.3482], ["Ta", "6c", 0, 0, 0.452], ["Fe", "3a", 0, 0, 0], ["Fe", "18h", 0.1674, 0.8326, 0.9254]], "relaxed_in": "r²SCAN", "starting_structure": "a calculated one from the Materials Project"}, "values": {"is_altermagnet": false, "largest_spin_moment_within_a_sphere_μB": 2.6}, "ground_state": {"method": "r²SCAN", "program": "dft", "energy_above_hull_meV_per_atom": 0, "magnetic_order": "antiferromagnetic"}, "notes_on_the_results": {"notes": ["It isn't an altermagnet, since a translation takes one spin's atoms to the other's, which makes the two spins' bands the same at every k-point. None of the orders that were searched is one."]}}